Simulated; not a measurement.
{"formula": "MoAl6", "space_group": "Cmcm", "property": "orbital make-up of the electronic states", "method": {"name": "r²SCAN, with Löwdin's projections of the states", "program": "our DFT code", "known_error": "In our tests on 61 crystals, our DFT code and VASP agreed within 0.05 eV on a centre and 1 point on a share nine times in ten, but another choice of orbitals often changes a share by 10 to 60% of itself, and typically moves a centre by 0.1 eV, or by 0.3 for an early metal's d and 0.7 for a metal's p."}, "notes": ["Our DFT code projects the states on free atoms' orbitals, made orthogonal by Löwdin's method, and our own script averages over energy, so counts and shares are approximate.", "A shell's centre is the mean energy of the middle 80% of its filled states, over all its element's atoms, and its marks are the means around their 10% and 90% points. Its count includes its share of the bonds, so a formally empty shell has one too.", "Energies are from the Fermi level, and states are counted down to −17 eV. A shell may have gaps between its marks, so its centre is a mean and needn't be a level. Weight in a distant band can pull a mark far out, and the centre too.", "Densities of states are of both spins, and are converged to about 5%, except beside narrow peaks and in dips. Those at the Fermi level are averaged over about 0.1 eV, so beside a steep edge they take in its tail.", "The rest of the states lies in shells that aren't named, such as most elements' outer s, or in no orbital, as between the atoms. Most metals' empty p shells aren't projected on, so their neighbours' counts and shares take in part of that weight."], "structure": {"cell": {"a": 7.665, "b": 6.755, "c": 8.981}, "sites": [["Mo", "4c", 0, 0.0483, 0.25], ["Al", "8e", 0.1745, 0, 0], ["Al", "8f", 0, 0.374, 0.1036], ["Al", "8g", 0.1801, 0.7124, 0.25]], "relaxed_in": "r²SCAN", "starting_structure": "a calculated one from the Alexandria database"}, "values": {"filled_shells": {"Mo 4d": {"electrons_per_atom": 6.0, "centre_eV": -2.01, "lower_mark_eV": -4.6, "upper_mark_eV": -0.4}, "Al 3p": {"electrons_per_atom": 2.0, "centre_eV": -3.72, "lower_mark_eV": -7.9, "upper_mark_eV": -0.7}}, "states_at_the_fermi_level_per_eV_per_atom": 0.37, "mean_states_per_eV_per_atom_in_ranges_from_the_fermi_level": {"−1.5 to 0 eV": 0.52, "−0.3 to 0 eV": 0.48, "0 to 0.3 eV": 0.31, "0 to 1.5 eV": 0.28}, "shares_at_the_fermi_level_percent": {"Al 3p": 50, "Mo 4d": 36, "the rest": 15}, "states_at_the_fermi_level_per_eV_per_atom_of_its_element": {"Mo 4d": 0.92, "Al 3p": 0.21}}, "ground_state": {"method": "r²SCAN", "program": "our DFT code", "energy_above_hull_meV_per_atom": 120, "magnetic_order": "none"}, "notes_on_the_results": {"notes": ["Within 1.5 eV of the Fermi level the density of states, per eV and atom and averaged over about 0.1 eV, is highest (0.70) at the lower end of that range. Within 1.5 eV of the Fermi level it is lowest (0.20) at +0.50 eV."]}, "run_times": {"this_property": ["Our DFT code, r²SCAN single point with density of states (14 atoms, 196 k-points, 1,352-point k-mesh for the density of states): 26 s on 16 vCPUs (Intel Xeon)."]}}